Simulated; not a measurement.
{"reaction": "WO2I2 + SiH4 → WO2HI + SiH3I", "what": "Exchange of I in diiododioxotungsten with SiH4, giving the hydride and SiH3–I, in the gas", "about": "Each species is calculated as one uncharged molecule in vacuum, in its lowest form found, whatever its form in a real solid, liquid or vapour. Molecules are chosen to fill series, and some have never been made.", "series": ["Exchange of X in WO2X2 with SiH4, giving the hydride and SiH3–X, in the gas", "Exchange of I in WO2I2 with a co-reactant, in the gas"], "method": {"program": "The DFT code, in Gaussian basis sets, with all electrons and scalar relativity (X2C).", "structures": "Shapes, conformers and spins were searched with the learned potential OrbMol-v2. The lowest few of each spin were then relaxed in PBE0-D3(BJ), which also gave the harmonic vibrations. That used x2c-TZVPPall on C and H, and the energies' basis on other atoms.", "energies": "Single points on those structures, each with a search for lower electronic states, in x2c-TZVPPall (quadruple zeta from K on) with added diffuse functions, and with no counterpoise correction. Open shells are unrestricted, and so is a singlet where that lowers it. Each species has the spin that is lowest in ωB97M-V, which is the main method. ωB97M(2) is a double hybrid.", "CCSD(T)": "On restricted Hartree–Fock orbitals, in x2c-TZVPPall, plus MP2's change on going to x2c-QZVPPall with added diffuse functions. Hf to Hg instead have cc-pwCVTZ-PP and cc-pwCVQZ-PP, with core potentials. The valence is correlated, with any shells just under it, and the rest is frozen. It isn't extrapolated to a complete basis.", "thermal_terms": "An ideal gas at 1 bar, of rigid rotors with PBE0-D3(BJ)'s unscaled harmonic vibrations. The entropy of modes under about 100 cm⁻¹ is damped by Grimme's formula. Only one conformer counts, so entropies and free energies of floppy molecules are rough. All the methods share these terms, and the spin–orbit shift.", "charges_and_bond_orders": "Intrinsic charges and spin populations come from the DFT code's own form of intrinsic atomic orbitals, and bond orders are Wiberg–Mayer indices in similar orbitals.", "spin_orbit_coupling": "Its shift is that of self-consistent two-component PBE0, in a triple-zeta basis with spin–orbit core potentials on heavy atoms. A light degenerate radical has its first-order lowering instead, and a free F, Cl or Br atom has its hydride's shift plus that lowering (an atom's from the DFT code's built-in PBE atom)."}, "check_against_measurements": "This reaction counts as unchecked, as the check had too few cases like it. On 30 measured exchange enthalpies (nearly all the mean, per ligand, of replacing all of a centre's halides, methyls or hydrides with HF or water), ωB97M-V is off by a mean of 5 kJ/mol (11%), and passes the marks that were set beforehand.", "check_of_the_search": "Of 139 random reactions that were searched again, with 2.5 times the effort and other random starts, 0 of 263 species and 2 of 32 saddles came out over 4 kJ/mol lower. The largest fall in a barrier was 41 kJ/mol (13%). The reaction enthalpies moved by a mean of 0.1 kJ/mol (0.04%). That leaves out 1 whose repeat hadn't ended.", "products_less_reactants": {"enthalpy_at_298_K_kJ_per_mol": {"ωB97M-V": 48.1, "PBE0-D3(BJ)": 55.1, "r²SCAN-D4": 62.0, "ωB97M(2)": 64.3, "CCSD(T)": 61.7}, "agreement": "The 5 values agree on its sign. They span 16 kJ/mol, or 33% of ωB97M-V's.", "its_parts_kJ_per_mol": {"ωB97M-V electronic energy": 47.7, "spin–orbit shift": 1.1, "PBE0-D3(BJ) zero-point energy": 2.0, "heating to 298 K": -2.7}, "PBE0-D3(BJ)_entropy_at_298_K_J_per_mol_K": 27, "ωB97M-V_Gibbs_energy_at_1_bar_kJ_per_mol": {"298 K": 40, "500 K": 34, "700 K": 27}, "D3(BJ)_dispersion's_part_of_PBE0's_value_kJ_per_mol": 3.0}, "barrier": {"path": "One step, in the reactant's spin, in which one molecule of silane passes a hydrogen to the centre and takes the ligand, through a four-membered ring. No other mechanism was searched, and one may be faster.", "search": "It's the lowest found in 16 tries with the learned potential OrbMol-v2, refined in PBE0-D3(BJ). It was followed downhill to both sides in PBE0-D3(BJ) too.", "check_against_measurements": "This kind of step is unchecked, as the check had no such case. A check on 9 measured activation energies (of β-hydride elimination from alkyls of B, Al and Ga, and of the decay of SiH4, Si2H6 and GeH4) missed its marks, as only 5 gave a saddle in PBE0. With ωB97M-V added for such saddles, 9 of the same cases give one, and ωB97M-V is off by a mean of 10 kJ/mol (6.3%), and most on Si2H6, whose saddle lies under its products. Its changes between like molecules are 83% off, and too few are clear for a verdict.", "from_the_separate_reactants_to_the_saddle_without_tunnelling": {"enthalpy_at_298_K_kJ_per_mol": {"ωB97M-V": 111.1, "PBE0-D3(BJ)": 99.1, "r²SCAN-D4": 109.3, "ωB97M(2)": 114.7, "CCSD(T)": 115.8}, "agreement": "The 5 values agree on its sign. They span 17 kJ/mol, or 15% of ωB97M-V's.", "its_parts_kJ_per_mol": {"ωB97M-V electronic energy": 107.5, "spin–orbit shift": 1.4, "PBE0-D3(BJ) zero-point energy": 4.9, "heating to 298 K": -2.6}, "PBE0-D3(BJ)_entropy_at_298_K_J_per_mol_K": -138, "ωB97M-V_Gibbs_energy_at_1_bar_kJ_per_mol": {"298 K": 152, "500 K": 182, "700 K": 212}, "D3(BJ)_dispersion's_part_of_PBE0's_value_kJ_per_mol": -15.7}, "saddle_in_PBE0-D3(BJ)": {"imaginary_wavenumber_cm⁻¹": 273, "breaking": [{"bond": "Si–H", "length_Å": 1.705, "order": 0.4}, {"bond": "W–I", "length_Å": 2.844, "order": 0.54}], "forming": [{"bond": "W–H", "length_Å": 1.799, "order": 0.38}, {"bond": "I–Si", "length_Å": 2.806, "order": 0.46}], "moving_hydrogen's_intrinsic_charge_e": -0.2, "centre's_intrinsic_charge_e": 1.45, "atoms_Å": "W 0.000 0.000 0.000; O 1.271 -1.059 -0.359; O 0.640 1.509 0.416; I -1.014 -0.968 2.252; I -2.650 -0.161 -1.018; Si -1.063 1.337 -2.781; H -0.043 0.450 -1.741; H -0.887 0.320 -3.836; H 0.033 2.338 -2.735; H -2.296 2.137 -2.969"}}, "rates": {"method": "Transition-state theory for this one path, with no tunnelling or recrossing, for a free precursor molecule in 100 Pa of the co-reactant. It's capped where the step or its reverse would outrun the collisions of hard spheres 5 Å across. It's the forward rate alone, in the high-pressure limit, so a small molecule at a reactor's pressure can be far slower, and a surface far faster. The rates aren't checked against measurements, and an error of 10 kJ/mol changes one 8-fold at 300 °C. The methods share their entropies, whose error can be tenfold too, and isn't in the spread.", "200 °C": {"log10_of_the_rate_per_s": {"ωB97M-V": -9.7, "PBE0-D3(BJ)": -8.3, "r²SCAN-D4": -9.5, "ωB97M(2)": -10.1, "CCSD(T)": -10.2}, "spread_across_methods_in_powers_of_ten": 1.8, "in_ωB97M-V": {"set_by": "the saddle", "ΔH_kJ_per_mol": 112, "log10_of_the_prefactor_of_exp(−ΔH/RT)_per_s": 2.7}}, "300 °C": {"log10_of_the_rate_per_s": {"ωB97M-V": -7.5, "PBE0-D3(BJ)": -6.4, "r²SCAN-D4": -7.3, "ωB97M(2)": -7.8, "CCSD(T)": -7.9}, "spread_across_methods_in_powers_of_ten": 1.5, "in_ωB97M-V": {"set_by": "the saddle", "ΔH_kJ_per_mol": 113, "log10_of_the_prefactor_of_exp(−ΔH/RT)_per_s": 2.8}}, "400 °C": {"log10_of_the_rate_per_s": {"ωB97M-V": -6.0, "PBE0-D3(BJ)": -5.0, "r²SCAN-D4": -5.8, "ωB97M(2)": -6.2, "CCSD(T)": -6.3}, "spread_across_methods_in_powers_of_ten": 1.3, "in_ωB97M-V": {"set_by": "the saddle", "ΔH_kJ_per_mol": 113, "log10_of_the_prefactor_of_exp(−ΔH/RT)_per_s": 2.8}}}, "species": [{"species": "WO2I2", "name": "diiododioxotungsten", "formula": "I2O2W", "spin": "singlet", "starts_relaxed": {"by the learned potential": 16, "by DFT, until clearly higher": 3}, "in_PBE0-D3(BJ)": {"bonds_to_the_centre": [{"ligand": "O", "count": 2, "distances_Å": {"W–O": 1.687}, "bond_order": 1.85, "relaxed_force_constant_N_per_m": 925, "ligand's_intrinsic_charge_e": -0.52}, {"ligand": "I", "count": 2, "distances_Å": {"W–I": 2.601}, "bond_order": 0.97, "relaxed_force_constant_N_per_m": 209, "ligand's_intrinsic_charge_e": -0.21}], "angles_degrees": {"I–W–I": [113], "I–W–O": [109], "O–W–O": [107]}, "centre's_charge_e": {"intrinsic": 1.46, "Bader": 2.39}, "dipole_moment_D": 2.52, "highest_filled_level_eV": -8.41, "orbital_gap_eV": 4.86, "zero_point_energy_kJ_per_mol": 20.7, "entropy_at_298_K_J_per_mol_K": 380, "strongest_harmonic_infrared_bands_[cm⁻¹,km/mol]": [[199, 2], [266, 47], [363, 3], [1019, 134], [1066, 113]], "atoms_Å": "W 0.000 0.000 0.000; O 1.248 -0.893 -0.699; O 0.538 1.594 0.129; I -0.477 -0.930 2.382; I -2.075 -0.071 -1.566"}}, {"species": "SiH4", "name": "silane", "formula": "H4Si", "smiles": "[SiH4]", "spin": "singlet"}, {"species": "WO2HI", "name": "hydridoiododioxotungsten", "formula": "HIO2W", "spin": "singlet", "starts_relaxed": {"by the learned potential": 16, "by DFT, until clearly higher": 3}, "in_PBE0-D3(BJ)": {"bonds_to_the_centre": [{"ligand": "O", "count": 2, "distances_Å": {"W–O": 1.686}, "bond_order": 1.88, "relaxed_force_constant_N_per_m": 933, "ligand's_intrinsic_charge_e": -0.52}, {"ligand": "H", "count": 1, "distances_Å": {"W–H": 1.709}, "bond_order": 0.79, "relaxed_force_constant_N_per_m": 242, "ligand's_intrinsic_charge_e": -0.22}, {"ligand": "I", "count": 1, "distances_Å": {"W–I": 2.603}, "bond_order": 0.97, "relaxed_force_constant_N_per_m": 207, "ligand's_intrinsic_charge_e": -0.24}], "angles_degrees": {"H–W–I": [113], "H–W–O": [103], "I–W–O": [114], "O–W–O": [108]}, "centre's_charge_e": {"intrinsic": 1.51, "Bader": 2.44}, "dipole_moment_D": 2.64, "highest_filled_level_eV": -8.72, "orbital_gap_eV": 5.18, "zero_point_energy_kJ_per_mol": 37.9, "entropy_at_298_K_J_per_mol_K": 341, "strongest_harmonic_infrared_bands_[cm⁻¹,km/mol]": [[151, 10], [211, 16], [1027, 160], [1077, 108], [2043, 67]], "atoms_Å": "W 0.000 0.000 0.000; O -0.008 -1.420 -0.909; O -1.595 0.489 0.244; H 0.597 1.162 -1.103; I 1.413 -0.145 2.182"}}, {"species": "SiH3I", "name": "iodosilane", "formula": "H3ISi", "spin": "singlet", "starts_relaxed": {"by the learned potential": 16, "by DFT, until clearly higher": 3}, "in_PBE0-D3(BJ)": {"bonds_to_the_centre": [{"ligand": "H", "count": 3, "distances_Å": {"Si–H": 1.48}, "bond_order": 0.94, "relaxed_force_constant_N_per_m": 289, "ligand's_intrinsic_charge_e": -0.11}, {"ligand": "I", "count": 1, "distances_Å": {"Si–I": 2.44}, "bond_order": 1.01, "relaxed_force_constant_N_per_m": 189, "ligand's_intrinsic_charge_e": -0.18}], "angles_degrees": {"H–Si–H": [110], "H–Si–I": [108]}, "centre's_charge_e": {"intrinsic": 0.5, "Bader": 2.59}, "dipole_moment_D": 1.17, "highest_filled_level_eV": -7.75, "orbital_gap_eV": 6.81, "zero_point_energy_kJ_per_mol": 66.1, "entropy_at_298_K_J_per_mol_K": 271, "strongest_harmonic_infrared_bands_[cm⁻¹,km/mol]": [[364, 26], [898, 351], [939, 84], [2236, 64], [2254, 135]], "atoms_Å": "Si 0.000 0.000 0.000; H -0.075 -1.368 -0.560; H -1.355 0.510 0.305; H 0.696 0.907 -0.940; I 1.277 -0.087 2.078"}}], "run_times": ["search over shapes, conformers and spins, with the learned potential OrbMol-v2, 4 runs (5 atoms): 10 to 20 s each on 4 vCPUs (AMD EPYC).", "PBE0-D3(BJ) relaxations and vibrations, in the DFT code (5 atoms): 367 s on 8 vCPUs (AMD EPYC).", "single points in four functionals, with PBE0's charges and bond orders, in the DFT code, 2 runs (5 to 10 atoms): 61 to 92 s each on 8 vCPUs (AMD EPYC).", "PBE0-D3(BJ) relaxations and vibrations, in the DFT code, 3 runs (5 atoms): 10 to 366 s each on 4 vCPUs (AMD EPYC).", "single points in four functionals, with PBE0's charges and bond orders, in the DFT code, 3 runs (5 atoms): 12 to 58 s each on 4 vCPUs (AMD EPYC).", "PBE0 single points without and with spin–orbit coupling, in the DFT code, 4 runs (5 atoms): 2 to 8 s each on 4 vCPUs (AMD EPYC).", "CCSD(T) in a triple-zeta basis, and MP2 in a quadruple-zeta one, in the DFT code, 3 runs (5 to 10 atoms): 19 to 272 s each on 16 vCPUs (AMD EPYC).", "CCSD(T) in a triple-zeta basis, and MP2 in a quadruple-zeta one, in the DFT code (5 atoms): 5 s on 4 vCPUs (AMD EPYC).", "CCSD(T) in a triple-zeta basis, and MP2 in a quadruple-zeta one, in the DFT code (5 atoms): 5 s on 8 vCPUs (AMD EPYC).", "search for the saddle point, with the learned potential OrbMol-v2 (10 atoms): 103 s on 4 vCPUs (AMD EPYC).", "PBE0-D3(BJ) saddle search and vibrations, in the DFT code (10 atoms): 1,235 s on 8 vCPUs (AMD EPYC).", "PBE0 single points without and with spin–orbit coupling, in the DFT code (10 atoms): 11 s on 8 vCPUs (AMD EPYC)."]}